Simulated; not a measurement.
{"formula": "NiSO4", "space_group": "P2_1/m", "property": "lattice thermal conductivity", "of": {"temperature_K": 600}, "method": {"name": "the phonons' Boltzmann equation with three-phonon, four-phonon and isotope scattering but none by spins, and wave-like tunnelling between branches, on forces from r²SCAN+U+rVV10", "program": "The DFT code, phono3py 4.13 and FourPhonon 1.3, with our own scripts for the force constants", "known_error": "In our test of r²SCAN+rVV10 near 300 K on 14 crystals of layers or chains, and none of molecules, it was typically a factor of 1.4 from the measured value, and mostly too high. None of those was a metal or a magnet, or held hydrogen."}, "notes": ["The crystal is taken as perfectly ordered, and any mixing of its elements on one kind of site, as in a solid solution, would usually lower the conductivity, and greatly if their masses differ widely.", "The conductivity is a mean over directions, for the perfect lattice as it is at 0 K, whether or not that survives to this temperature.", "The force constants were fitted to the forces in 118 randomly displaced supercells, with Born charges found by perturbation theory with PBEsol+U, on the crystal as relaxed in that, with a U of 6.2 eV on Ni.", "Across weak bonds the value is the least sure: in three layered crystals, other random supercells moved it by 11 to 24%, and the ratio of the best direction to the worst by up to 37%.", "The forces are those of the antiferromagnetic state that was calculated, at 0 K. Heat that the spins carry is left out, and so is their scattering of phonons. That scattering would lower the lattice's part, above all where the spins are disordered. In our test at 300 K, MnF₂, MnO and MnTe, and NiO and Fe₂O₃ with a U, came out at 0.7 to 1.4 times their measured conductivities, but Cr₂O₃ at 3.4 times.", "The strongest bonds set the cubic forces' share, which says little of a loosely held atom.", "The carriers' medians are weighted by the heat that each mode carries, and that of the free path needn't be the product of the other two. These medians follow whichever modes still carry the heat, so more scattering can raise them.", "The carriers' speed along a direction is only its part that way, and the figures that name no direction are of the mean.", "Branches are counted from the lowest at each wavevector.", "The phonons' mesh has 693 wavevectors, and a listed mode's share of the heat is that of all its equivalent wavevectors together. The modes nearest Γ also stand for the longer waves that the mesh misses, so their shares, and those of the lowest frequencies, depend on the mesh. The four-phonon rates are sampled at random, so the lifetime and share of a mode that is scattered mostly that way can be far off.", "Tunnelling between branches is in the conductivity, and is left out of the shares of the heat and of the medians.", "An element's sites are numbered in the order in which the structure lists them.", "The heat capacity and the diffusivity too are the vibrations' alone.", "Wavevectors q are in the reciprocal axes of the conventional cell.", "The remaining notes are on the crystal's structure and ground state.", "In our tests on oxides of divalent Mn or Ni, the gap in r²SCAN with a U was mostly too narrow, by up to 1.8 eV.", "r²SCAN+U+rVV10 can choose the wrong magnetic order, or give one to a crystal that really has none."], "caution": "Some of these results are doubtful; see the notes after them.", "values": {"conductivity_W_per_m_K": 3.0, "conductivity_by_axis_W_per_m_K": {"a": 4.9, "b": 3.1, "c": 1.1}, "principal_conductivities_W_per_m_K": [1.0, 3.1, 4.9], "isotopically_pure_conductivity_W_per_m_K": 3.0, "conductivity_in_100_nm_grains_W_per_m_K": 2.6, "conductivity_by_axis_within_one_100_nm_grain_W_per_m_K": {"a": 4.1, "b": 2.8, "c": 0.94}, "frequency_below_which_heat_is_carried_in_100_nm_grains_cm-1": {"50%": 79, "90%": 245}, "percent_of_heat_by_the_lowest_three_branches_in_100_nm_grains": 69, "lattice_thermal_diffusivity_mm2_per_s": 0.97, "isochoric_heat_capacity_MJ_per_m3_K": 3.11, "heat_carriers": {"median_free_path_nm": 8.8, "median_speed_km_per_s": 2.8, "median_lifetime_ps": 2.7, "percent_of_heat_capacity_that_carries_half_the_heat": 1.6}, "heat_carriers_along_the_best_direction": {"median_speed_km_per_s": 2.7, "median_lifetime_ps": 2.6, "percent_of_heat_capacity_that_carries_half_the_heat": 0.79}, "heat_carriers_along_the_worst_direction": {"median_speed_km_per_s": 1.7, "median_lifetime_ps": 6.3, "percent_of_heat_capacity_that_carries_half_the_heat": 0.22}, "frequency_below_which_heat_is_carried_cm-1": {"50%": 68, "90%": 214}, "percent_of_heat_by_frequency_cm-1": {"0 to 100": 67, "100 to 200": 22, "200 to 300": 4, "300 to 400": 1, "400 to 500": 1, "500 to 600": 0, "over 600": 5}, "percent_of_heat_by_branch": {"1": 22, "2": 23, "3": 28, "4": 6, "5": 3, "6": 4, "7 to 36": 14}, "modes_that_carry_the_most_heat": [{"branch": 2, "at": "q = (0, 0, 1/9)", "equivalent_wavevectors": 2, "frequency_cm-1": 18, "speed_km_per_s": 3.6, "lifetime_ps": 45, "percent_of_heat": 3.9}, {"branch": 3, "at": "q = (1/11, 0, 0)", "equivalent_wavevectors": 2, "frequency_cm-1": 49, "speed_km_per_s": 7.1, "lifetime_ps": 12, "percent_of_heat": 3.3}, {"branch": 3, "at": "q = (1/11, 0, −1/9)", "equivalent_wavevectors": 2, "frequency_cm-1": 48, "speed_km_per_s": 6.3, "lifetime_ps": 12, "percent_of_heat": 3.0}, {"branch": 2, "at": "q = (1/11, 1/7, 0)", "equivalent_wavevectors": 4, "frequency_cm-1": 36, "speed_km_per_s": 3.5, "lifetime_ps": 16, "percent_of_heat": 2.0}, {"branch": 3, "at": "q = (0, 0, 1/9)", "equivalent_wavevectors": 2, "frequency_cm-1": 27, "speed_km_per_s": 3.4, "lifetime_ps": 21, "percent_of_heat": 1.6}, {"branch": 3, "at": "q = (0, 1/7, 0)", "equivalent_wavevectors": 2, "frequency_cm-1": 39, "speed_km_per_s": 5.0, "lifetime_ps": 9.8, "percent_of_heat": 1.5}, {"branch": 3, "at": "q = (0, 1/7, 1/9)", "equivalent_wavevectors": 4, "frequency_cm-1": 43, "speed_km_per_s": 4.6, "lifetime_ps": 6.2, "percent_of_heat": 1.4}, {"branch": 2, "at": "q = (1/11, 1/7, −1/9)", "equivalent_wavevectors": 4, "frequency_cm-1": 39, "speed_km_per_s": 3.4, "lifetime_ps": 12, "percent_of_heat": 1.3}], "heat_capacity_weighted_anharmonic_linewidth_percent_of_frequency": 4.2, "cubic_forces_at_classical_thermal_displacements_percent_of_harmonic": 18, "four_phonon_percent_of_heat_carrying_phonons_scattering": 17, "tunnelling_percent_of_conductivity": 11}, "structure": {"cell": {"a": 4.548, "b": 6.551, "c": 4.669, "beta": 99.59}, "sites": [["Ni", "2a", 0, 0, 0], ["S", "2e", 0.3856, 0.25, 0.8233], ["O", "2e", 0.2809, 0.25, 0.1184], ["O", "2e", 0.718, 0.25, 0.857], ["O", "4f", 0.2638, 0.0602, 0.6845]], "relaxed_in": "r²SCAN+U+rVV10 (U = 2.4 eV on Ni)", "starting_structure": "a calculated one from the Open Quantum Materials Database"}, "ground_state": {"method": "r²SCAN+U+rVV10", "program": "dft", "energy_above_hull_meV_per_atom": 122, "magnetic_order": "antiferromagnetic"}, "notes_on_the_results": {"notes": ["The direction of the lowest principal value lies along the normal to a and b.", "The conductivity would be 25% higher without four-phonon scattering, and 1% lower in the relaxation-time approximation.", "Our own correction for the longest sound waves, which phono3py's mesh samples poorly, gives 10% of the conductivity.", "The grains' walls are taken to scatter every phonon. The conductivity in grains includes 0.34 W/(m K) of tunnelling, which was calculated again with the walls' scattering added to the modes' widths. The values by axis within one grain include tunnelling.", "Tunnelling isn't calculated again for the mean values without four-phonon scattering and with one isotope of each element, but is held at 0.34 W/(m K).", "By the fitted force constants, the lowest optical mode at Γ is 121 cm⁻¹, moving the atoms mostly along c, with 79% of its kinetic energy on Ni and 20% on O (14% on O3); and the lowest mode of the waves that double the cell, at q = (0, 0, 1/2), is 43 cm⁻¹, moving the atoms mostly along b, with 41% of its kinetic energy on Ni, 40% on O (20% on O3 and 11% on O1) and 19% on S. A mode can be low because its atoms are heavy, so these shares needn't show which atom is held most loosely.", "At 600 K its phonons are strongly damped. Heat then also shifts their frequencies, which is left out, and can change the value by a third or more.", "A separate calculation of its harmonic spectrum, by frozen waves, found no imaginary mode at its own wavevectors.", "The remaining notes are on the crystal's structure and ground state.", "The crystal lies 122 meV per atom above another structure of this formula, a measured one (COD 2310561) in space group Cmcm."]}, "run_times": {"this_property": ["Drawing of randomly displaced supercells: 1 s on 4 vCPUs (AMD EPYC).", "r²SCAN+U+rVV10 single point, 122 runs (spin-polarised): from 6 s (36 atoms, 2×2×2 k-mesh) to 28 s (60 atoms, 12 k-points) on 16 vCPUs, summing to 31 min.", "PBEsol+U single point (12 atoms, 60 k-points, spin-polarised): 12 s on 4 vCPUs (Intel Xeon).", "PBEsol+U relaxation, 3 runs (12 atoms, spin-polarised): from 5 s (60 k-points, 2 steps) to 15 s (224 k-points, 2 steps) on 16 vCPUs, summing to 32 s.", "PBEsol+U single point with band energies, 2 runs (12 atoms, 224 k-points, spin-polarised): 9 s (bands at 76 k-points) and 24 s (bands at 202 k-points) on 16 vCPUs.", "PBEsol+U DFPT permittivity and Born charges with their ground state (12 atoms, 60 k-points, further k-points of its own for the field's response, spin-polarised): 37 s on 16 vCPUs (Intel Xeon).", "phono3py and FourPhonon, phonon Boltzmann transport with three-phonon scattering and randomly sampled four-phonon processes, after a fit of force constants to given forces (12 atoms, 693 three-phonon q-points): 6.4 min on 16 vCPUs (AMD EPYC).", "Together these used 10 vCPU-hours."]}}